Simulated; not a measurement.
{"formula": "C9H12INO3", "space_group": "P2_1", "property": "spin–orbit splittings at the band edges", "method": {"name": "r²SCAN with spin–orbit coupling", "program": "dft", "known_error": "In our tests on 11 semiconductors with no atom heavier than tellurium, r²SCAN's split-off energies were typically 5% under the measured ones (in Carrier and Wei, arXiv:cond-mat/0403409), while its gaps are usually too narrow, and its spin splittings have had only one test against measurement (Sakano et al., arXiv:1205.3005)."}, "notes": ["The bands, and so the gap, were made self-consistent with spin–orbit coupling, with no atom moved.", "Coordinates of k are in the reciprocal axes of the conventional cell.", "The remaining notes are on the crystal's structure and ground state.", "In a crystal of molecules, the gap in r²SCAN+rVV10 was typically 35 to 45% narrower than by G₀W₀ in our tests."], "values": {"r²SCAN_gap_without_the_coupling_eV": 3.95, "r²SCAN_gap_with_the_coupling_eV": 3.87, "valence_top_at": "near k = (0.5, 0.21, −0.04)", "conduction_bottom_at": "near k = (0.29, 0, −0.46)", "valence_spin_splitting_meV": 62, "conduction_spin_splitting_meV": 30}, "structure": {"cell": {"a": 6.143, "b": 5.253, "c": 16.278, "beta": 96.08}, "sites": [["C", "2a", 0.0081, 0, 0.1163], ["C", "2a", 0.042, 0.299, 0.2303], ["C", "2a", 0.1242, 0.1891, 0.1621], ["C", "2a", 0.1587, 0.7135, 0.7475], ["C", "2a", 0.1578, 0.5146, 0.2774], ["C", "2a", 0.1922, 0.4206, 0.8606], ["C", "2a", 0.2085, 0.4631, 0.3706], ["C", "2a", 0.2767, 0.5245, 0.7921], ["C", "2a", 0.4252, 0.3209, 0.3897], ["H", "2a", 0.0739, 0.9178, 0.0631], ["H", "2a", 0.0526, 0.6836, 0.2705], ["H", "2a", 0.0794, 0.3461, 0.3925], ["H", "2a", 0.0515, 0.7757, 0.418], ["H", "2a", 0.2275, 0.7979, 0.6951], ["H", "2a", 0.2797, 0.2531, 0.1435], ["H", "2a", 0.2786, 0.6842, 0.4766], ["H", "2a", 0.287, 0.2071, 0.5616], ["H", "2a", 0.3096, 0.4724, 0.6003], ["H", "2a", 0.3005, 0.8469, 0.3902], ["H", "2a", 0.3086, 0.5633, 0.2507], ["H", "2a", 0.433, 0.4643, 0.7738], ["O", "2a", 0.2049, 0.3663, 0.5656], ["O", "2a", 0.4218, 0.9239, 0.5651], ["O", "2a", 0.4353, 0.1053, 0.3565], ["N", "2a", 0.2112, 0.7064, 0.4166], ["I", "2a", 0.371, 0.1385, 0.9307]], "relaxed_in": "r²SCAN+rVV10", "starting_structure": "a measured one from the Crystallography Open Database"}, "ground_state": {"method": "r²SCAN+rVV10", "program": "dft", "energy_above_hull_meV_per_atom": 173, "magnetic_order": "none"}, "notes_on_the_results": {"notes": ["Without the coupling, neither edge is a threefold level that lies clear of the other bands, so no split-off energy is given.", "Spins at the valence edge: the band's two branches lie 62 meV apart, with their spins along [0 1 0]. The edge is a valley away from the k-points at which time reversal makes them meet, so it has no linear coefficient. Of such points the band comes nearest to the edge at the zone-boundary point k = (0.5, 0, 0), 25 meV lower, near which its branches part by 2αk, with α of 0.15 eV Å along [0 1 0], 0.05 roughly along [1 0 0], and next to nothing at right angles to both.", "Spins at the conduction edge: the band's two branches lie 30 meV apart, with their spins roughly along [3 0 −2]. The edge is a valley away from the k-points at which time reversal makes them meet, so it has no linear coefficient. Of such points the band comes nearest to the edge at the zone-boundary point k = (0.5, 0, −0.5), 34 meV higher, near which its branches part by 2αk, with α of 0.16 eV Å along [1 0 0] and next to nothing across it."]}, "run_times": {"this_property": ["r²SCAN single point, 2 runs (52 atoms): 13 s (18 k-points) and 51 s (80 k-points) on 16 vCPUs (Intel Xeon).", "r²SCAN single point with band energies, 3 runs (52 atoms, 18 k-points): from 14 s (bands at 10 k-points) to 37 s (bands at 58 k-points) on 16 vCPUs (Intel Xeon), summing to 84 s.", "r²SCAN+SOC single point with band energies (52 atoms, 18 k-points, with a search for the band edges over many further k-points): 2.5 min on 16 vCPUs (Intel Xeon).", "Together these used 80 vCPU-minutes."]}}